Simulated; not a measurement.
{"formula": "Cu9Ta16O48", "space_group": "Fmmm", "property": "Bader charges", "method": {"name": "r²SCAN+U (U = 3 eV on Cu), with Bader's analysis of the density", "program": "our DFT code", "known_error": "In our tests on over 100 crystals, our DFT code's and VASP's mean charges of an element differed by 0.01 e in the median, and by about 0.3 e at most, in perchlorates, where our DFT code's match a calculation with all the electrons."}, "notes": ["Sites are numbered by element in the order of the structure's list, and are given only where an element's atoms differ by 0.05 e or more.", "A Bader charge is not an oxidation state: in a salt it's usually smaller, and in an alloy it also counts how the atoms share the space.", "Our own script averages the atoms' charges, and gives any maximum of the density on a bond between two like atoms of a non-metal or metalloid to those atoms.", "Electrons between the atoms, as in an electride, count as an atom's unless the density has a maximum there.", "The values leave out spin–orbit coupling.", "The remaining notes are on the crystal's structure and ground state.", "r²SCAN+U can choose the wrong magnetic order, or give one to a crystal that really has none."], "caution": "The crystal's structure or ground state is in some doubt; see the notes after the results.", "values": {"mean_charges_e": {"Cu": 1.15, "Ta": 3.06, "O": -1.24}, "charges_of_unlike_sites_e": {"Cu1": 1.17, "Cu2": 1.17, "Cu3": 1.16, "Cu4": 1.24, "Cu5": 1.0, "O1": -1.2, "O2": -1.19, "O3": -1.26, "O4": -1.19, "O5": -1.25, "O6": -1.23, "O7": -1.26, "O8": -1.24, "O9": -1.26}, "mean_basin_volumes_Å3": {"Cu": 9.7, "Ta": 9.0, "O": 12.9}}, "structure": {"cell": {"a": 15.057, "b": 15.073, "c": 15.076}, "sites": [["Cu", "4a", 0, 0, 0], ["Cu", "8d", 0.25, 0, 0.25], ["Cu", "8f", 0.25, 0.25, 0.25], ["Cu", "8g", 0.2482, 0, 0], ["Cu", "8h", 0, 0.2505, 0], ["Ta", "32p", 0.1219, 0.1233, 0.3757], ["Ta", "32p", 0.1238, 0.1272, 0.1259], ["O", "16m", 0, 0.146, 0.1516], ["O", "16m", 0, 0.1474, 0.3475], ["O", "16n", 0.0944, 0, 0.0934], ["O", "16n", 0.1, 0, 0.3976], ["O", "16o", 0.0988, 0.1586, 0], ["O", "16o", 0.0994, 0.3425, 0], ["O", "32p", 0.1561, 0.0931, 0.2494], ["O", "32p", 0.1584, 0.2497, 0.3453], ["O", "32p", 0.2493, 0.0946, 0.0914]], "relaxed_in": "r²SCAN+U (U = 3 eV on Cu)", "starting_structure": "a calculated one from the Materials Project"}, "ground_state": {"method": "r²SCAN+U", "program": "our DFT code", "energy_above_hull_meV_per_atom": 5, "magnetic_order": "ferromagnetic", "kind_of_order_is_decided_in_this_method": false}, "notes_on_the_results": {"notes": ["The remaining notes are on the crystal's structure and ground state.", "The magnetic order is undecided, since the lowest states are too close to rank with confidence.", "The ground state's Fermi level lies about 0.4 eV above a gap of about 1.1 eV, with 2 electrons between them for every 73 atoms, and about 0.5 eV below a gap of about 0.8 eV, with 7 holes between them for every 73 atoms.", "The crystal comes out as a metal with its U, which suits insulators: a U favours moments, and an order of charges or orbitals that would open a gap can be missed."]}, "run_times": {"this_property": ["Our DFT code, r²SCAN+U single point with Bader charges (73 atoms, 128 k-points, spin-polarised): 4.3 min on 32 vCPUs (AMD EPYC)."]}}